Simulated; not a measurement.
{"formula": "Na3Th(PO4)(P2O7)", "space_group": "P-1", "property": "electric field gradients and quadrupole couplings", "method": {"name": "r²SCAN", "program": "dft", "known_error": "In our tests on 74 crystals, 83 quadrupole couplings of various elements lay typically 10% from the measured ones, and within 25% four times in five, though small ones can be far off."}, "notes": ["The gradients are for atoms at rest. Vzz is the tensor's principal value of largest size. A coupling is the size of eQVzz/h, for the isotope's tabulated quadrupole moment Q (Stone, IAEA, INDC(NDS)-0833, 2021). A site's number counts its element's sites in the structure's order.", "Spin–orbit coupling is left out, which can move the gradients at and beside Th. In our tests it moved some heavy elements' by next to nothing, and Bi's in Bi₂Se₃ by over half.", "We haven't compared a gradient at Th with measurement, so the known error doesn't cover it.", "The remaining notes are on the crystal's structure and ground state.", "The gap in r²SCAN is typically 20 to 30% too narrow, by our tests."], "values": {"sites": {"Na1": {"Vzz_1e21_V_per_m2": 0.54, "asymmetry": 0.58, "Vzz_axis": "at 48° to its shortest bond (to O)", "isotope": "23Na", "quadrupole_coupling_size_MHz": 1.36, "highest_NQR_line_MHz": 0.717}, "Na2": {"Vzz_1e21_V_per_m2": -1.43, "asymmetry": 0.42, "Vzz_axis": "towards a neighbouring O", "isotope": "23Na", "quadrupole_coupling_size_MHz": 3.6, "highest_NQR_line_MHz": 1.85}, "Na3": {"Vzz_1e21_V_per_m2": -1.26, "asymmetry": 0.48, "Vzz_axis": "at 36° to its shortest bond (to O)", "isotope": "23Na", "quadrupole_coupling_size_MHz": 3.16, "highest_NQR_line_MHz": 1.64}, "Th": {"Vzz_1e21_V_per_m2": 33.1, "asymmetry": 0.61, "isotope": "229Th", "quadrupole_coupling_size_MHz": 2490, "highest_NQR_line_MHz": 703}, "P1": {"Vzz_1e21_V_per_m2": -1.98, "asymmetry": 0.59}, "P2": {"Vzz_1e21_V_per_m2": 5.95, "asymmetry": 0.46}, "P3": {"Vzz_1e21_V_per_m2": 5.42, "asymmetry": 0.46}, "O1": {"Vzz_1e21_V_per_m2": 7.57, "asymmetry": 0.13, "isotope": "17O", "quadrupole_coupling_size_MHz": 4.69, "highest_NQR_line_MHz": 1.4}, "O2": {"Vzz_1e21_V_per_m2": 7.63, "asymmetry": 0.09, "isotope": "17O", "quadrupole_coupling_size_MHz": 4.72, "highest_NQR_line_MHz": 1.42}, "O3": {"Vzz_1e21_V_per_m2": 7.64, "asymmetry": 0.31, "isotope": "17O", "quadrupole_coupling_size_MHz": 4.73, "highest_NQR_line_MHz": 1.39}, "O4": {"Vzz_1e21_V_per_m2": 7.61, "asymmetry": 0.18, "isotope": "17O", "quadrupole_coupling_size_MHz": 4.71, "highest_NQR_line_MHz": 1.4}, "O5": {"Vzz_1e21_V_per_m2": 7.86, "asymmetry": 0.06, "isotope": "17O", "quadrupole_coupling_size_MHz": 4.86, "highest_NQR_line_MHz": 1.46}, "O6": {"Vzz_1e21_V_per_m2": 8.54, "asymmetry": 0.34, "isotope": "17O", "quadrupole_coupling_size_MHz": 5.29, "highest_NQR_line_MHz": 1.55}, "O7": {"Vzz_1e21_V_per_m2": 12.3, "asymmetry": 0.64, "isotope": "17O", "quadrupole_coupling_size_MHz": 7.62, "highest_NQR_line_MHz": 2.14}, "O8": {"Vzz_1e21_V_per_m2": 8.41, "asymmetry": 0.16, "isotope": "17O", "quadrupole_coupling_size_MHz": 5.2, "highest_NQR_line_MHz": 1.55}, "O9": {"Vzz_1e21_V_per_m2": 8.65, "asymmetry": 0.19, "isotope": "17O", "quadrupole_coupling_size_MHz": 5.35, "highest_NQR_line_MHz": 1.6}, "O10": {"Vzz_1e21_V_per_m2": 8.77, "asymmetry": 0.19, "isotope": "17O", "quadrupole_coupling_size_MHz": 5.43, "highest_NQR_line_MHz": 1.62}, "O11": {"Vzz_1e21_V_per_m2": 9.33, "asymmetry": 0.27, "isotope": "17O", "quadrupole_coupling_size_MHz": 5.77, "highest_NQR_line_MHz": 1.71}}}, "structure": {"cell": {"a": 6.491, "b": 8.691, "c": 8.882, "alpha": 109.42, "beta": 93.3, "gamma": 103.71}, "sites": [["Na", "2i", 0.0972, 0.3209, 0.4363], ["Na", "2i", 0.1346, 0.5041, 0.8645], ["Na", "2i", 0.1931, 0.9085, 0.957], ["Th", "2i", 0.4255, 0.1655, 0.7114], ["P", "2i", 0.0943, 0.8837, 0.2953], ["P", "2i", 0.3546, 0.3623, 0.1294], ["P", "2i", 0.4022, 0.7213, 0.638], ["O", "2i", 0.0029, -0.0039, 0.7587], ["O", "2i", 0.093, 0.2382, 0.6659], ["O", "2i", 0.1228, 0.3583, 0.1066], ["O", "2i", 0.2008, 0.5986, 0.6473], ["O", "2i", 0.2081, 0.7801, 0.1656], ["O", "2i", 0.2723, 0.973, 0.4442], ["O", "2i", 0.3895, 0.3196, 0.2922], ["O", "2i", 0.4133, 0.2207, 0.9968], ["O", "2i", 0.413, 0.903, 0.7455], ["O", "2i", 0.4403, 0.7022, 0.4669], ["O", "2i", 0.4873, 0.4662, 0.8386]], "relaxed_in": "r²SCAN", "starting_structure": "a calculated one from the Materials Project"}, "ground_state": {"method": "r²SCAN", "program": "dft", "energy_above_hull_meV_per_atom": 0, "magnetic_order": "none"}, "run_times": {"this_property": ["r²SCAN single point with electric field gradients (36 atoms, 96 k-points): 21 s on 16 vCPUs (AMD EPYC)."]}}